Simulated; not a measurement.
{"formula": "BaTeF", "space_group": "C2/m", "property": "refractive index and optical absorption", "method": {"name": "r²SCAN+rVV10 by independent particles, moved to HSE06's gap, without excitons, local fields, phonons or spin–orbit coupling", "program": "dft", "known_error": "In our tests on 54 crystals with direct gaps over 1.2 eV, it missed the refractive index measured below the gap by 3% on average, while Abbe numbers were about a quarter too high, and absorption near the edge was often only half the measured."}, "notes": ["Local fields, which are strong in a molecule or a molecular ion, would lower the index most along its bonds, and can halve the birefringence. If p, d or f levels of Te form a band edge, spin–orbit coupling mixes them, which can brighten a weak or forbidden transition, though not one that parity forbids, and can shrink the spread between polarisations.", "The onsets share the error of HSE06's gap. In our tests on 150 semiconductors to which it gave 1 to 4 eV, HSE06 missed the measured gap by 0.3 eV on average, and was up to about 1 eV too narrow in ionic ones.", "Coordinates of k are in the reciprocal axes of the conventional cell.", "The remaining notes are on the crystal's structure and ground state.", "The gap in r²SCAN+rVV10 is typically 20 to 30% too narrow, by our tests."], "caution": "Some of these results are doubtful; see the notes after them.", "structure": {"cell": {"a": 6.552, "b": 6.622, "c": 7.82, "beta": 102.62}, "sites": [["Ba", "4i", 0.2177, 0, 0.8233], ["Te", "4i", 0.332, 0, 0.3616], ["F", "4g", 0, 0.2354, 0]], "relaxed_in": "r²SCAN+rVV10", "starting_structure": "a guess, made by putting other elements into another crystal's structure, and relaxing or resizing it with learned potentials"}, "values": {"refractive_index_at_long_wavelengths": 2.18, "electronic_permittivity": 4.77, "refractive_index_at_589_nm": 2.31, "refractive_index_at_589_nm_by_polarisation": {"along b": 2.18, "at 27° from c": 2.21, "at 40° from a": 2.53}, "birefringence_at_long_wavelengths": 0.302, "birefringence_at_589_nm": 0.353, "abbe_number": null, "onset_of_direct_absorption_at_1_per_μm_eV": 2.56, "onset_above_band_gap_eV": 0.32, "onset_of_direct_absorption_at_10_per_μm_eV": 2.85, "direct_absorption_at_589_nm_per_μm": 0, "efficiency_of_an_ideal_solar_cell_0.5_μm_thick_by_direct_absorption_percent": 9.0}, "ground_state": {"method": "r²SCAN+rVV10", "program": "dft", "energy_above_hull_meV_per_atom": 30, "magnetic_order": "none"}, "notes_on_the_results": {"notes": ["Every transition is moved up by 0.62 eV, which makes the least direct gap 2.38 eV, as in HSE06. The band gap in HSE06 is 2.24 eV, and without phonons nothing is absorbed between the two.", "The transition across r²SCAN+rVV10's least direct gap, at a point near k = (0.6, 0, −0.34), is forbidden or nearly so: its Kane energy 2|p|²/m is under 0.01 eV. The first transition at that point whose mean Kane energy is 1 eV or more lies 2.88 eV higher.", "Some polarisation reaches 1 per μm at 2.51 eV, and at 2.75 eV all of them do, a spread of 0.24 eV. The first polarisation lies along b and the last nearly perpendicular to the ab plane, 90° apart.", "Up to 9 eV, the mean ε₂, smoothed by 0.1 eV, has peaks of 1.2 at 2.9 eV and 19 at 5.5 eV.", "The mean index rises by 0.1727 from 656 to 486 nm, for an Abbe number of 7.6, which doesn't count, since the crystal absorbs at or near those wavelengths.", "Sunlight (AM1.5G) offers 10.0 mA/cm² above the band gap of 2.24 eV, of which a film 500 nm thick on a mirror, with no reflection at its front, absorbs 5.1 by direct transitions. With only the radiative loss of a perfect absorber with that gap, a film's efficiency would be 9.0%.", "Spin–orbit coupling, which is left out, narrows the least direct gap by 0.11 eV, and may move the onsets by as much."]}, "run_times": {"this_property": ["HSE06 single point with band energies (6 atoms, 50 k-points, bands at 7 k-points): 10 s on 16 vCPUs (AMD EPYC).", "r²SCAN+rVV10 single point with independent-particle optics (6 atoms, 108 k-points, 74 bands, k·p interpolation between the k-points): 39 s on 4 vCPUs (AMD EPYC).", "r²SCAN+rVV10 single point with independent-particle optics (6 atoms, 108 k-points, 1 k-point for the optics, 22 empty bands): 15 s on 4 vCPUs (AMD EPYC).", "Together these used 6.3 vCPU-minutes."]}}